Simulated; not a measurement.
{"formula": "Zr5Ti7O24", "space_group": "Pc", "property": "point defect", "of": {"defect": "interstitial Ti"}, "method": {"name": "DD-RSH-CAM supercell at one k-point, with the atoms held where r²SCAN left them after a search in PBEsol, and corrected for its size", "program": "Our DFT code for the hybrid's energies, with VASP 6.6.1 for the search and the defect's orbitals, our DFT code for the band gap and the permittivities, and pydefect 0.10.1 for the correction", "known_error": "This sort of defect wasn't checked systematically, but donors' levels deeper than 0.1 eV were 0.4 eV from measured ones on average, and anion vacancies' 0.2 eV. Those checks against measurement, and any on this hybrid's levels in the notes, took its energies from VASP, and weren't repeated with our DFT code's, which are used here."}, "notes": ["Charges from +5 to 0 were calculated, in a supercell of 144 atoms whose images lie 10.7 Å apart. There, at one mean-value k-point, away from Γ, VASP relaxed 15 defect structures with PBEsol, and then, with r²SCAN, the best at each charge that the defect held. A relaxation stops, often at its first step in the second functional, once it is predicted to gain under 4 meV more in the first or 8 meV in the second, and that gain is counted. One that runs out of steps may have up to 50 meV left. The size correction (after Kumagai and Oba) uses a static permittivity of 22 to 65 by axis.", "Each charge's spin was chosen at a k-point that splits degenerate levels, and in PBEsol unless another came close there, so a higher one may be the true one. Only its likeliest places were calculated, so a lower one may have been missed. Only the nearest neighbours are listed, so longer bonds may be left out.", "The remaining notes are on the crystal's structure and ground state.", "In a wide-gap oxide of Ti, V, Nb, Ta, Mo or W, the gap in r²SCAN is typically 0 to 15% below the measured edge of absorption, by our tests."], "caution": "Some of these results are doubtful; see the notes after them.", "structure": {"cell": {"a": 5.352, "b": 14.392, "c": 11.375, "beta": 118.16}, "sites": [["Zr", "2a", 0, 0.0793, 0], ["Zr", "2a", -0.0001, 0.2516, 0.466], ["Zr", "2a", 0.2874, 0.2568, 0.2207], ["Zr", "2a", 0.4994, 0.2549, 0.9707], ["Zr", "2a", 0.7786, 0.251, 0.7159], ["Ti", "2a", 0.2982, 0.4179, 0.6835], ["Ti", "2a", 0.3534, 0.0835, 0.7489], ["Ti", "2a", 0.4155, 0.4204, 0.4347], ["Ti", "2a", 0.4724, 0.0847, 0.4928], ["Ti", "2a", 0.8022, 0.4223, 0.1843], ["Ti", "2a", 0.8403, 0.0845, 0.2418], ["Ti", "2a", 0.9175, 0.419, 0.9337], ["O", "2a", 0.0141, 0.3302, 0.6259], ["O", "2a", 0.0565, 0.34, 0.328], ["O", "2a", 0.072, 0.0065, 0.1698], ["O", "2a", 0.0834, 0.3317, 0.8738], ["O", "2a", 0.0777, 0.0225, 0.4038], ["O", "2a", 0.1894, 0.4887, 0.5177], ["O", "2a", 0.1939, 0.1678, 0.8156], ["O", "2a", 0.198, 0.4902, 0.2686], ["O", "2a", 0.2263, 0.1692, 0.3536], ["O", "2a", 0.2847, 0.1814, 0.065], ["O", "2a", 0.3235, 0.1621, 0.6029], ["O", "2a", 0.4477, 0.3372, 0.5779], ["O", "2a", 0.5115, 0.3382, 0.1253], ["O", "2a", 0.5539, 0.3383, 0.8287], ["O", "2a", 0.5504, 0.0024, 0.6509], ["O", "2a", 0.5774, 0.0079, 0.909], ["O", "2a", 0.5922, 0.3347, 0.3775], ["O", "2a", 0.6928, 0.4904, 0.0182], ["O", "2a", 0.6956, 0.4869, 0.7674], ["O", "2a", 0.6945, 0.1738, 0.3105], ["O", "2a", 0.7139, 0.1636, 0.8478], ["O", "2a", 0.7669, 0.1699, 0.5606], ["O", "2a", 0.8276, 0.1657, 0.1039], ["O", "2a", 0.9457, 0.339, 0.0776]], "relaxed_in": "r²SCAN", "starting_structure": "a calculated one from the Materials Project"}, "values": {"host_band_gap_eV": 5.79, "stable_charges": null, "transition_levels": [{"charges": "+5/+4", "above_valence_band_eV": null, "below_conduction_band_eV": null}, {"charges": "+4/+3", "above_valence_band_eV": 4.2, "below_conduction_band_eV": 1.59}, {"charges": "+3/+2", "above_valence_band_eV": 4.24, "below_conduction_band_eV": 1.54}, {"charges": "+2/+1", "above_valence_band_eV": 4.49, "below_conduction_band_eV": 1.3}, {"charges": "+1/0", "above_valence_band_eV": null, "below_conduction_band_eV": null}]}, "ground_state": {"method": "r²SCAN", "program": "our DFT code", "energy_above_hull_meV_per_atom": 13, "magnetic_order": "none"}, "notes_on_the_results": {"notes": ["VASP then ran DD-RSH-CAM on six of the defect's structures and on the perfect cell, with the atoms held. Those are the states that were stable in r²SCAN or might become so, with any other spin that lay lowest in PBEsol but that neither of the two could hold, and the hybrid hasn't tested any other charge. The valence-band top is the perfect cell's highest level, moved by r²SCAN's step from its k-point to the true top, and the gap of 5.8 eV is DD-RSH-CAM's by our DFT code. DD-RSH-CAM's share of exact exchange falls from 100% at short range to 17% at long range, which is the inverse of the crystal's electronic permittivity, and is half way between at 0.3 Å. Where a band edge is made of d levels whose shell isn't full, DD-RSH-CAM's gap can be far too wide: by 1 to 3 eV in the monoxides from MnO to NiO (Liu et al., 2020, J. Phys.: Condens. Matter 32, 015502). In our tests it is 0.7 eV too wide in TiO₂, whose shell is empty, and in LiCoO₂, whose cobalt has no moment, it is 6.5 eV where HSE06 gives 4.2. Our DFT code then ran each of VASP's DD-RSH-CAM supercells again, with its own PAW files, starting from VASP's spins, and sought no other spin. The hybrid's energies and forces, the potentials for its size corrections and the perfect cell's levels are all our DFT code's. VASP's runs give only the shapes and heights of the defect's orbitals, which decide whether a state counts, and the atoms' shares of the spin.", "The study in r²SCAN has these doubts. At a charge of +5, but for the move of the valence-band top to HSE06's, holes are bound hardly more deeply than in the perfect crystal, if at all, and may lie on the host. So that charge isn't counted. Whether a charge more positive than +4 is stable isn't known, since that turns on an energy that this method can't give. The hybrid ran only on its structures, so a level beside a charge of +5 isn't settled here either.", "As the Fermi level rises through the gap, the defect's charge seems to go from +5 to +4, then +3, then +2, then +1, then 0. (+5/+4) isn't settled, and came out 0.96 eV above the valence-band top and 4.83 eV below the conduction-band bottom. (+4/+3) lies 4.20 eV above the valence-band top and 1.59 eV below the conduction-band bottom. (+3/+2) lies 4.24 eV above the valence-band top and 1.54 eV below the conduction-band bottom. (+2/+1) lies 4.49 eV above the valence-band top and 1.30 eV below the conduction-band bottom. (+1/0) isn't settled: at a charge of 0, a further electron may well be held like the one before it, but this method can't show by how much. It isn't known whether the defect can turn negative.", "At a charge of +4, it has 6 O at 1.85 to 2.03 Å. At a charge of +3, with one unpaired electron and 63% of the atoms' spin on one Ti, it has 6 O at 1.88 to 2.08 Å. At a charge of +5, with one unpaired electron and 56% of the atoms' spin on one O, it has 6 O at 1.86 to 2.01 Å. At a charge of +2, with two unpaired electrons and 89% of the atoms' spin on three Ti, it has 6 O at 1.91 to 2.09 Å. At a charge of +1, with one unpaired electron and 87% of the atoms' spin on three Ti, it has 6 O at 1.94 to 2.11 Å.", "At a charge of +1, DD-RSH-CAM leaves a force of 1.3 eV/Å, net of any in the perfect cell, on an atom, so that state might gain up to some tenths of an eV by relaxing.", "Where Ti has a partly filled d or f shell, its levels are less sure, since its structures and spins come from semilocal functionals, and a hybrid too can misplace such a shell. At a charge of +5 the correction for the cell's size is 1.0 eV. It takes the charge as a point, and hasn't been tested here at so high a charge, so what rests on that state is less sure than usual.", "These further numbers aren't settled. By DD-RSH-CAM's own states, at +5, +4, +3, +2, +1 and 0, (+1/0) lies 0.23 eV inside the conduction band.", "The charge +3 is stable by only 0.02 eV, which is within this method's error, so it may not be stable at all."]}, "run_times": {"this_property": ["Our DFT code, r²SCAN DFPT permittivity and Born charges with their ground state (72 atoms, 20 k-points, further k-points of its own for the field's response): 2.6 min on 16 vCPUs (Intel Xeon).", "Our DFT code, RPA@r²SCAN dielectric matrix at one q-point with its ground state (72 atoms, 2 k-points, 3,222 empty bands, 100 eV screening cutoff): 8.1 min on 16 vCPUs (Intel Xeon).", "Our DFT code, DD-RSH-CAM single point (72 atoms, 8 k-points): 7.6 min on 32 vCPUs (Intel Xeon).", "Our DFT code, DD-RSH-CAM's screened stand-in single point with band energies (72 atoms, 8 k-points, bands at 3 k-points): 10 min on 32 vCPUs (Intel Xeon).", "Our DFT code, r²SCAN single point (72 atoms, 20 k-points): 83 s on 4 vCPUs (Intel Xeon 6975P-C).", "Our DFT code, HSE06 single point with band energies (72 atoms, 8 k-points, bands at 3 k-points): 11 min on 32 vCPUs (Intel Xeon).", "Our DFT code, r²SCAN single point with band energies (72 atoms, 24 k-points, bands at 4 k-points): 99 s on 4 vCPUs (AMD EPYC 9R45).", "Our DFT code, r²SCAN DFPT Γ-point phonons, permittivity and Born charges with their ground state (72 atoms, 20 k-points, further k-points of its own for the field's response): 17 min on 16 vCPUs (AMD EPYC).", "pydefect, finite-size charge corrections, 24 runs: 2 to 4 s each on 4 vCPUs, summing to 65 s.", "pydefect, finite-size charge corrections, 5 runs: 3 to 4 s each on 16 vCPUs (AMD EPYC), summing to 18 s.", "Our DFT code, DD-RSH-CAM single point of a supercell, 6 runs (145 atoms, 1 k-point): from 6.0 min to 22 min (spin-polarised) on 16 vCPUs (Intel Xeon), summing to 63 min.", "Our DFT code, DD-RSH-CAM single point of a supercell (144 atoms, 1 k-point): 11 min on 4 vCPUs (Intel Xeon).", "Its runs, timed or not, include those on the perfect crystal, and the semilocal search for the defect's structures."]}}